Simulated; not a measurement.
{"film": "amorphous In–Ga oxide (In:Ga = 3:1)", "defect": "one H in an oxygen vacancy", "method": "Plane-wave PAW DFT in VASP 6.6.1, with the potentials In_d, Ga_d_GW, Zn, O and H, at 450 eV, in a periodic amorphous cell of about 72 metal atoms, made self-consistent at the one k-point (¼, ¼, ¼). Each run begins with a rough one in PBEsol, which in a charged cell gives a BRMIX warning, as it starts from neutral atoms. Every run is a single point at a structure that r²SCAN relaxed in our DFT code, in a cell that a learned potential had quenched. A defect's structure is a minimum from a search about one site. It needn't be the lowest there, nor its charge the stable one. The cell has one defect for about 100 O, and a uniform background cancels any charge. Its O are matched to the perfect film's by the least movement, which also names any vacant site, and a distance from the defect is from the nearest of that site and its H. r²SCAN and LAK are meta-GGAs, and HSE06 is a screened hybrid. A quadrupole coupling, as NMR sees it, is C_Q = eQV_zz/h, where V_zz is the largest principal value in size of the electric field gradient at the nucleus, with the atoms at rest and no spin. η is that tensor's asymmetry, from 0 to 1, and near 1 the sign of C_Q means little. Q is 2.85783 for ²H, −25.58 for ¹⁷O, 772 for ¹¹⁵In, 107 for ⁷¹Ga and 122 for ⁶⁷Zn, in mb (Pyykkö, Mol. Phys. 116, 1328, 2018), the last good to 8%. The cores are frozen, so their polarisation is left out. The atoms described are any H, any hydroxyl's O, the nearest metal to any H on metal and, where electrons are trapped, the nearby metal or pair of metals whose spheres gain most s electrons in r²SCAN. Beside an H, those must also match the metals that hold the electrons in our DFT code. If that leaves no O or no metal, the most changed one is added, which is that within 4 Å whose 1s level the defect moves most, up or down. In, Ga and Zn count as bonded to O within 2.65, 2.35 and 2.5 Å, and to H within 2.45, 2.2 and 2.25, and H to O within 1.3.", "film's_making": "The film is modelled by 8 cubic, periodic and stoichiometric cells of 180 atoms, with no surface and no hydrogen of their own. A learned potential cooled each from a melt, at 10 K/ps from 1,900 to 700 K, at no pressure. r²SCAN relaxed the cells to zero pressure, though a cube keeps a shear stress of about 1 GPa, and aged them: it put a vacancy (neutral, and +2) or a proton at each O, or a hydride beside each metal atom, relaxed, undid that and relaxed again, and kept any form that was over 0.04 eV lower with no O–O or metal–metal bond. A wider search can still find lower ones. A sputtered or ALD film isn't made so, and its structure may differ.", "known_errors": "Against PySCF's r²SCAN with all electrons in 11 small molecules, the gradients at In, Ga and Zn were on average 10 to 12% too small with the usual potentials, and 2 to 4% with semicore ones, which free the next s and p shells. With either they were about 4% too small at O, and 3% too large at H. In four cells of amorphous InGaZnO₄, semicore potentials raised In's by 10%, Ga's by 9% and Zn's by 4%. No value here is corrected for that. In five defects' cells with the usual potentials, a cutoff of 600 eV or four k-points moved an element's in r²SCAN by under 1% on average. No larger cell was tried, and no second code has repeated a film.", "lab_check": "Against seven measured couplings of Zn, Ga and O in crystalline oxides and hydroxides, r²SCAN's median miss was 20%, which misses our bar of 15%, LAK's 20% and HSE06's 18%. r²SCAN's were 20 to 26% too small at three Ga, 43% at the one Zn, and up to 17% too large at three O. With semicore potentials, which we tried afterwards, its median miss was 18%. We found none at In or H, or in a film.", "series": "Quadrupole couplings: single H atoms in oxygen vacancies in amorphous In–Ga oxide (In:Ga = 3:1)", "cell": {"name": "cell 6, site 172", "atoms_with_no_defect": "In54 Ga18 O108", "side_Å": 13.28, "film's_density_g/cm³": 6.51}, "charge": "+1", "hydrogen_is": "H on metal", "metals_about_the_vacant_site_in_the_perfect_film": "In3Ga", "atoms_within_4_Å_of_the_defect_or_described_below,_by_their_numbers_in_this_cell,_xyz_in_Å": "the vacant site: 0.04 0.25 0.02; H 179: 0.00 0.00 0.00; In 11: 0.03 -1.22 -1.48; In 26: -1.54 -0.65 1.34; Ga 63: -0.90 1.84 -1.12; In 17: 0.99 1.64 1.83; O 73: -2.33 1.12 0.06; O 90: 1.62 -0.35 1.90; O 118: -0.88 0.51 -2.43; O 99: -0.91 -2.47 0.11; O 91: -0.40 2.88 0.43; O 87: -0.88 1.09 2.52; O 105: 2.26 2.32 0.43; O 113: 1.72 -0.57 -2.53; O 164: 0.67 2.67 -2.05; In 13: 3.24 -0.71 0.70; O 82: -0.79 -1.76 2.97; O 111: 2.54 -2.59 0.16; In 42: -2.13 2.77 1.64; O 144: -1.61 -2.03 -2.64; O 93: -3.55 -1.31 -0.21; In 24: 0.86 -3.80 0.13; Ga 69: -3.79 0.38 -0.85; O 153: 0.80 -3.24 -2.04; In 22: 0.67 1.12 -3.79", "nuclei": [{"nucleus": "²H of atom 179", "is": "an H on metal", "neighbours_(and_how_many_O_each_metal_has)": "In at 1.92 Å (5 O), In at 2.14 Å (6 O); nearest O at 2.52 and 2.58 Å", "C_Q_MHz": {"r²SCAN": 0.029, "LAK": 0.031, "HSE06": 0.03}, "η": {"r²SCAN": 0.6, "LAK": 0.6, "HSE06": 0.62}}, {"nucleus": "¹⁷O of atom 91", "is": "the most changed O within 4 Å", "neighbours_(and_how_many_O_each_metal_has)": "Ga at 1.93 Å (5 O), In at 2.12 Å (6 O), In at 2.16 Å (6 O), In at 2.33 Å (5 O)", "from_the_defect_Å": 2.7, "in_the_perfect_film": "Ga at 1.98 Å (6 O), In at 2.11 Å (6 O), In at 2.13 Å (6 O), In at 2.37 Å (6 O)", "moved_from_there_Å": 0.12, "in_the_perfect_film_in_r²SCAN": {"C_Q_MHz": -2.35, "η": 0.99}, "C_Q_MHz": {"r²SCAN": 1.9, "LAK": 1.78, "HSE06": 1.99}, "η": {"r²SCAN": 0.15, "LAK": 0.18, "HSE06": 0.2}}, {"nucleus": "¹¹⁵In of atom 11", "is": "the nearest metal to an H on metal", "neighbours": "O at 2.10, 2.17, 2.17, 2.23 and 2.23 Å; H at 1.92 Å; nearest metal In at 3.15 Å", "from_the_defect_Å": 1.92, "in_the_perfect_film": "O at 2.09, 2.12, 2.18, 2.20, 2.24 and 2.25 Å; nearest metal Ga at 3.09 Å", "moved_from_there_Å": 0.03, "in_the_perfect_film_in_r²SCAN": {"C_Q_MHz": 145, "η": 0.5}, "C_Q_MHz": {"r²SCAN": 125, "LAK": 125, "HSE06": 133}, "η": {"r²SCAN": 0.72, "LAK": 0.69, "HSE06": 0.69}}], "other_atoms_within_4_Å": {"columns": "the atom (and its neighbours), its distance from the defect in Å, C_Q in MHz in the perfect film in r²SCAN, the same here in r²SCAN, LAK and HSE06, and η here in r²SCAN", "rows": ["In 26 (6 O and 1 H, was 6 O) 2.14 -152 122 121 129 0.76", "Ga 63 (5 O, was 6 O) 2.17 12.3 -16.2 -16.6 -16.8 0.86", "In 17 (5 O, was 6 O) 2.47 -248 -247 -248 -258 0.74", "O 73 (In2Ga2) 2.52 -2.61 1.80 1.70 1.87 0.77", "O 90 (In3) 2.53 6.67 5.80 5.42 6.04 0.38", "O 118 (In3Ga) 2.63 1.61 -2.24 -2.18 -2.29 0.60", "O 99 (In4) 2.64 2.62 2.24 2.15 2.35 0.73", "O 87 (In4) 2.80 -2.01 2.30 2.15 2.40 0.67", "O 105 (In3) 3.06 4.92 4.68 4.16 5.02 0.71", "O 113 (In4) 3.12 2.76 2.56 2.28 2.81 0.89", "O 164 (In2Ga2) 3.24 1.06 1.01 0.94 1.05 0.62", "In 13 (5 O) 3.38 307 289 286 303 0.60", "O 82 (In3) 3.54 4.28 4.23 3.84 4.48 0.44", "O 111 (In3) 3.63 4.60 4.55 4.07 4.88 0.52", "In 42 (6 O) 3.70 148 165 163 172 0.60", "O 144 (In4) 3.70 -1.95 -1.84 -1.86 -1.80 0.66", "O 93 (In3Ga, was In2Ga) 3.79 -3.49 -3.39 -3.17 -3.52 0.91", "In 24 (6 O) 3.90 -175 -188 -186 -197 0.99", "Ga 69 (4 O) 3.90 -14.4 -15.4 -15.4 -16.0 0.51", "O 153 (In4) 3.91 -1.27 -1.35 -1.22 -1.44 0.39", "In 22 (6 O) 3.96 -254 -247 -246 -260 0.16"]}, "run_times": ["r²SCAN ground state, with core levels and field gradients, in VASP, 2 runs (180 atoms): 434 to 853 s each on 16 vCPUs (AMD EPYC).", "LAK ground state, with core levels and field gradients, in VASP (180 atoms): 714 s on 16 vCPUs (AMD EPYC).", "HSE06 ground state, with core levels and field gradients, in VASP (180 atoms): 3,977 s on 16 vCPUs (AMD EPYC)."]}